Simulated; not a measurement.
{"formula": "ZnWO4", "space_group": "P2/c", "property": "the elastic constants, and the bulk, shear and Young's moduli", "method": {"name": "small strains, starting from the crystal as relaxed in r²SCAN", "program": "our DFT code", "run_in": "r²SCAN", "as_run": ["Our DFT code strained the relaxed crystal, in r²SCAN."], "in_general": "The cell is strained slightly along each independent direction, its atoms are relaxed, and the elastic constants are read from the stresses, in the ground state's own method and magnetic order. The moduli are Hill's means for a dense polycrystal at 0 K. They say how a perfect crystal gives at first, and nothing of when it yields or breaks. Our DFT code, VASP or ABINIT gives the forces and stresses, and our own scripts fit the constants to them. Outside our DFT code they also relax the atoms, and they correct VASP's stress for its cutoff."}, "notes": ["Our DFT code strained the relaxed crystal, in r²SCAN."], "structure": {"cell": {"a": 4.675, "b": 5.725, "c": 4.912, "beta": 90.57}, "sites": [["Zn", "2e", 0, 0.1797, 0.25], ["W", "2f", 0.5, 0.683, 0.25], ["O", "4g", 0.2438, 0.124, 0.5969], ["O", "4g", 0.2832, 0.394, 0.0635]], "relaxed_in": "r²SCAN", "starting_structure": "a measured one from the Crystallography Open Database"}, "values": {"bulk_modulus_in_GPa": 161, "shear_modulus_in_GPa": 55, "Young's_modulus_in_GPa": 149}, "notes_on_the_results": {"notes": ["Elastic constants in GPa (atoms relaxed under strains of about 1%, x along a and y in the plane of a and b): C₁₁ = 243, C₁₂ = 111, C₁₃ = 125, C₂₂ = 215, C₂₃ = 120, C₃₃ = 301, C₄₄ = 66.9, C₅₅ = 73.1, C₆₆ = 26.0, C₁₅ = 13.2, C₂₅ = 12.2, C₃₅ = 8.3, C₄₆ = −5.4.", "A polycrystal, by Hill's mean: bulk modulus 161 GPa, shear modulus 55.3 GPa, Young's modulus 149 GPa, Poisson's ratio 0.35."]}, "run_times": {"this_calculation": ["Our DFT code, r²SCAN relaxation in a fixed cell for the elastic constants, 9 runs (12 atoms, 150 k-points): from 18 s to 43 s (both of those: 6 steps) on 16 vCPUs (Intel Xeon), summing to 4.2 min."]}}